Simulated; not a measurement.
{"material": "amorphous SiO₂/largely crystalline HfO₂ with an oxide layer of 75% Sc and 25% Ta", "family": "dipole layers between amorphous silica and largely crystalline hafnia", "design": {"dopant": "Ta", "codopant": "Sc", "share": 75}, "added_cations_1e14_per_cm2": {"Sc": 5.44, "Ta": 1.81}, "method": "Learned potentials made this structure. NEP89 quenched the two films, and PET-MAD relaxed them, and then, with every mass set to 25 u, melted the middle of the stack at 5000 K, held it at 3200 K for 4.5 ps, cooled it to 1400 K in 9 ps and then to 100 K, and relaxed it. r²SCAN at 500 eV (PAW, Γ point, dipole correction) then relaxed it for up to 12 steps, towards 0.12 eV/Å. Atoms tagged 0 stayed where the potentials put them, and those tagged 2 moved as one body. The undoped stacks' and crystalline oxides' values were calculated beforehand in the DFT code, with the same PAW files. A threshold shift is the vacuum step of a blank, which is the same stack with a layer of HfO₂, less this stack's.", "check_against_measurements": "This method missed its check: for six elements, differences between mean shifts were 0.32 V off, where 0.25 was allowed and predicting no change gives 0.44. That supports a large change's direction, and not its size. The other quantities are unchecked. Measured with Sc alone, in other stacks: −0.05 V for a whole film of its oxide, with fixed charge taken out (Adachi et al., ECS Transactions 11(4), 157, 2007).", "limits": "There is no silicon channel, gate metal or fixed charge, and the layer was put at the interface by hand. The potentials have no explicit long-range electrostatics. PET-MAD's energies favour large dipoles more than r²SCAN's do, so it probably exaggerates differences between layers. The slab's free faces can set its gap. The melt's height is fixed by an assumed volume for each oxide, which the added thickness mostly repeats.", "note": "This is one small glass. Its step scatters from glass to glass by 0.6 to 1.2 V, depending on the layer, so only the mean of many is a prediction. A state's shares are as the DFT code divides it among the atoms, and another division would give other shares.", "zero_of_the_shifts": "The blank only adds HfO₂ to HfO₂, which should shift nothing, yet its vacuum step lies 0.26 ± 0.05 V from that of the stack with no layer, for an unknown cause. So the zero of these shifts is unsure by about that much, and those from the blank were mostly more negative than the measured ones. This layer's mean shift is negative from the blank and positive from the stack with no layer, so the calculation doesn't show which way it moves a threshold.", "threshold_shift_of_all_cells_V": {"mean": -0.131, "standard_error": 0.081, "cells": 126, "mean_from_the_stack_with_no_layer": 0.129}, "r2SCAN": {"vacuum_step_hafnia_less_silica_eV": -1.277, "slab_gap_eV": 4.259, "highest_filled_state_shares": {"O": 0.96, "Si": 0.0, "Hf": 0.04, "Sc": 0.0, "Ta": 0.0}, "lowest_empty_state_shares": {"O": 0.34, "Si": 0.02, "Hf": 0.01, "Sc": 0.06, "Ta": 0.58}, "threshold_shift_V": 0.326, "largest_force_left_eV_per_angstrom": 0.09, "dopants": {"Sc": {"effective_coordination_number": 4.38, "oxygen_bond_angstrom": 2.03, "share_of_its_oxygens_on_Si": 0.6, "share_of_its_oxygens_on_Hf": 0.4}, "Ta": {"effective_coordination_number": 5.44, "oxygen_bond_angstrom": 1.956, "share_of_its_oxygens_on_Si": 0.36, "share_of_its_oxygens_on_Hf": 0.55}}, "Si_O_Si_bridges": 40, "oxygens_on_one_Si": 16, "O_O_bonds": 0}, "structure_from_the_learned_potentials": {"cell_angstrom": [10.5, 10.5, 29.0], "elements": "O O O O Si O O Si O O O Si O O Si O O Si O O O O O O O O O O Si O Si O Si O O Si O Si O O O O Si O Si O O Si O O Si Si Si O O Si O O O O O Si Si O Si Si O Si Si Si O O O O O O O O O O Hf Hf Hf Hf Hf O Hf O O Hf Hf O O O O O O O O Hf O O O Hf Hf O Hf O O Hf Hf O Hf O O Hf O O O O O O Hf O O Hf Hf Hf O O Hf Hf Hf O Hf O O O O O O O O O O Sc O O O O O O O Ta Sc Sc O Sc Sc Ta O O O O O Sc", "tags": "0100001010110000100011001011011001110111011010101010100011111110001101102121212122212111221212222211221212211112222121111221121121112222111112211111111111111111111111", "positions_angstrom": [[1.927, 1.31, 7.697], [5.808, 9.383, 11.858], [3.949, 4.829, 5.926], [0.362, 1.265, 5.576], [1.901, 1.433, 6.064], [4.692, 8.739, 5.442], [6.415, 2.288, 13.339], [2.369, 4.428, 6.056], [0.466, 10.15, 12.489], [0.579, 6.617, 7.5], [9.887, 4.297, 14.399], [5.673, 1.857, 14.69], [9.398, 4.539, 7.277], [5.057, 4.369, 8.127], [8.849, 8.543, 6.122], [2.846, 0.21, 5.55], [4.638, 8.13, 9.754], [0.757, 1.27, 8.814], [10.086, 7.746, 5.401], [2.122, 8.178, 5.921], [1.019, 5.207, 18.109], [9.712, 6.144, 12.527], [7.41, 8.107, 5.489], [7.438, 3.297, 8.502], [6.127, 4.317, 10.664], [5.612, 6.641, 6.736], [7.342, 8.732, 9.781], [5.613, 4.838, 13.286], [5.364, 5.053, 6.696], [9.236, 1.982, 13.117], [1.993, 2.818, 12.681], [6.166, 9.104, 7.56], [8.04, 3.655, 7.025], [1.053, 3.836, 11.837], [0.214, 5.09, 9.607], [8.117, 7.502, 9.025], [9.86, 1.13, 8.009], [1.621, 0.026, 11.455], [3.312, 3.653, 13.084], [0.577, 2.592, 9.677], [2.357, 2.89, 5.503], [9.138, 7.112, 10.215], [9.894, 5.887, 14.117], [6.804, 4.389, 6.215], [0.022, 3.81, 10.585], [1.598, 4.3, 7.512], [4.454, 6.316, 11.528], [5.981, 8.136, 6.252], [8.457, 8.507, 12.44], [1.528, 5.65, 5.301], [6.68, 9.982, 10.555], [9.491, 1.085, 6.422], [6.47, 4.55, 9.065], [8.904, 10.156, 5.97], [3.611, 9.394, 7.748], [0.962, 7.053, 5.983], [1.19, 2.419, 14.034], [2.718, 9.278, 11.488], [8.984, 3.688, 10.991], [1.098, 0.105, 9.903], [7.202, 6.064, 8.844], [8.626, 7.067, 11.766], [5.814, 5.479, 11.831], [8.875, 8.168, 7.696], [4.966, 9.235, 8.639], [0.256, 5.11, 8.015], [7.113, 6.419, 11.838], [10.112, 2.693, 14.32], [3.306, 9.262, 6.149], [4.286, 4.391, 14.153], [5.524, 0.025, 9.535], [8.444, 2.309, 6.202], [2.603, 6.447, 23.636], [2.596, 0.061, 20.003], [2.599, 1.198, 23.639], [3.729, 5.634, 14.981], [6.101, 8.887, 23.695], [9.587, 7.805, 19.792], [4.348, 1.237, 21.685], [7.716, 8.046, 17.947], [9.601, 5.076, 22.165], [4.351, 2.49, 23.269], [0.852, 7.739, 23.267], [9.602, 9.285, 18.36], [7.85, 7.74, 23.267], [8.554, 5.7, 17.825], [0.841, 6.668, 19.527], [2.613, 7.754, 19.604], [7.85, 1.24, 21.684], [0.851, 2.489, 23.268], [0.838, 1.367, 19.576], [2.602, 8.888, 23.699], [9.575, 0.086, 19.989], [0.852, 3.961, 21.879], [0.847, 1.239, 21.683], [2.601, 3.639, 23.697], [9.6, 6.444, 23.637], [7.848, 6.49, 21.682], [9.682, 2.061, 15.731], [2.624, 9.203, 18.209], [6.099, 6.446, 23.637], [9.601, 3.635, 23.69], [0.691, 7.928, 17.845], [2.603, 10.326, 22.17], [7.858, 6.617, 19.585], [6.101, 1.197, 23.639], [6.101, 5.076, 22.166], [7.909, 3.051, 17.978], [5.942, 2.532, 19.308], [5.818, 3.409, 17.349], [4.272, 1.366, 19.53], [7.85, 9.213, 21.879], [6.101, 10.326, 22.169], [9.602, 8.884, 23.69], [6.102, 3.638, 23.694], [7.78, 1.586, 19.524], [4.349, 6.487, 21.68], [4.344, 10.381, 18.099], [2.594, 2.639, 19.985], [2.602, 5.269, 20.06], [6.178, 5.383, 19.96], [4.351, 3.961, 21.88], [4.35, 7.738, 23.267], [6.096, 8.095, 15.652], [9.598, 9.457, 16.305], [7.851, 2.49, 23.268], [7.422, 6.662, 16.343], [9.684, 4.007, 18.352], [4.351, 9.211, 21.88], [8.564, 6.498, 14.829], [6.046, 9.235, 18.45], [4.447, 6.505, 19.501], [9.602, 10.326, 22.167], [0.855, 9.212, 21.88], [2.601, 5.076, 22.167], [7.85, 3.962, 21.878], [6.094, 0.096, 20.018], [0.896, 10.419, 18.151], [0.95, 2.798, 18.062], [6.274, 5.124, 16.496], [2.602, 8.706, 16.177], [9.601, 1.194, 23.64], [0.85, 6.487, 21.682], [9.595, 2.566, 19.788], [9.618, 5.244, 20.029], [9.048, 10.346, 12.734], [2.345, 1.445, 11.863], [4.121, 5.022, 18.087], [3.863, 2.588, 17.827], [7.818, 10.355, 14.35], [4.361, 8.16, 13.588], [6.549, 1.873, 16.101], [7.806, 0.123, 18.037], [2.558, 3.932, 18.556], [6.097, 9.385, 14.03], [0.677, 8.287, 15.824], [4.532, 7.816, 17.849], [7.702, 2.538, 11.89], [4.12, 7.45, 15.6], [4.239, 8.218, 11.687], [5.005, 0.404, 14.556], [7.713, 0.569, 11.168], [0.632, 6.696, 14.74], [4.735, 3.172, 15.187], [6.088, 7.877, 19.876], [8.369, 0.682, 16.041]]}, "structure_after_r2SCAN": {"cell_angstrom": [10.5, 10.5, 29.0], "elements": "O O O O Si O O Si O O O Si O O Si O O Si O O O O O O O O O O Si O Si O Si O O Si O Si O O O O Si O Si O O Si O O Si Si Si O O Si O O O O O Si Si O Si Si O Si Si Si O O O O O O O O O O Hf Hf Hf Hf Hf O Hf O O Hf Hf O O O O O O O O Hf O O O Hf Hf O Hf O O Hf Hf O Hf O O Hf O O O O O O Hf O O Hf Hf Hf O O Hf Hf Hf O Hf O O O O O O O O O O Sc O O O O O O O Ta Sc Sc O Sc Sc Ta O O O O O Sc", "tags": "0100001010110000100011001011011001110111011010101010100011111110001101102121212122212111221212222211221212211112222121111221121121112222111112211111111111111111111111", "positions_angstrom": [[1.927, 1.31, 7.697], [5.835, 9.272, 11.839], [3.949, 4.829, 5.926], [0.362, 1.265, 5.576], [1.901, 1.433, 6.064], [4.692, 8.739, 5.442], [6.417, 2.042, 13.238], [2.369, 4.428, 6.056], [0.505, 9.998, 12.444], [0.579, 6.617, 7.5], [9.924, 4.201, 14.262], [5.726, 1.566, 14.604], [9.398, 4.539, 7.277], [5.057, 4.369, 8.127], [8.849, 8.543, 6.122], [2.846, 0.21, 5.55], [4.67, 8.083, 9.721], [0.757, 1.27, 8.814], [10.086, 7.746, 5.401], [2.122, 8.178, 5.921], [1.213, 4.575, 17.789], [9.789, 6.008, 12.329], [7.41, 8.107, 5.489], [7.438, 3.297, 8.502], [6.15, 4.225, 10.634], [5.612, 6.641, 6.736], [7.337, 8.685, 9.764], [5.683, 4.659, 13.239], [5.364, 5.053, 6.696], [9.256, 1.817, 13.237], [2.026, 2.696, 12.646], [6.166, 9.104, 7.56], [8.04, 3.655, 7.025], [1.096, 3.767, 11.852], [0.217, 5.058, 9.611], [8.104, 7.475, 8.992], [9.86, 1.13, 8.009], [1.644, -0.094, 11.402], [3.406, 3.451, 12.964], [0.622, 2.58, 9.681], [2.357, 2.89, 5.503], [9.144, 7.067, 10.145], [10.083, 5.764, 13.898], [6.804, 4.389, 6.215], [0.06, 3.78, 10.6], [1.598, 4.3, 7.512], [4.497, 6.19, 11.446], [5.981, 8.136, 6.252], [8.472, 8.371, 12.406], [1.528, 5.65, 5.301], [6.685, 9.918, 10.558], [9.491, 1.085, 6.422], [6.465, 4.53, 9.055], [8.904, 10.156, 5.97], [3.611, 9.394, 7.748], [0.962, 7.053, 5.983], [1.246, 2.312, 14.028], [2.774, 9.194, 11.468], [9.039, 3.578, 11.034], [1.08, 0.054, 9.868], [7.18, 6.046, 8.832], [8.65, 6.952, 11.691], [5.841, 5.361, 11.804], [8.875, 8.168, 7.696], [4.966, 9.235, 8.639], [0.256, 5.11, 8.015], [7.149, 6.295, 11.83], [10.179, 2.613, 14.335], [3.306, 9.262, 6.149], [4.37, 4.11, 14.086], [5.527, 0.001, 9.559], [8.444, 2.309, 6.202], [2.782, 5.762, 23.347], [2.801, -0.599, 19.745], [2.778, 0.513, 23.35], [3.77, 5.312, 14.932], [6.28, 8.202, 23.406], [9.773, 7.183, 19.544], [4.527, 0.552, 21.396], [7.987, 7.502, 17.728], [9.78, 4.391, 21.876], [4.53, 1.806, 22.98], [1.031, 7.054, 22.977], [9.757, 8.723, 18.11], [8.029, 7.055, 22.977], [8.811, 5.148, 17.477], [0.963, 6.018, 19.214], [2.731, 7.083, 19.363], [8.029, 0.555, 21.395], [1.03, 1.804, 22.978], [1.021, 0.759, 19.312], [2.781, 8.203, 23.409], [9.744, -0.547, 19.735], [1.032, 3.276, 21.589], [1.026, 0.554, 21.394], [2.78, 2.954, 23.407], [9.779, 5.759, 23.348], [8.027, 5.804, 21.393], [9.751, 2.163, 15.849], [2.787, 8.6, 18.029], [6.278, 5.761, 23.347], [9.78, 2.95, 23.401], [0.809, 7.362, 17.537], [2.782, 9.641, 21.881], [8.086, 5.959, 19.295], [6.28, 0.512, 23.35], [6.28, 4.391, 21.876], [7.98, 2.566, 17.864], [6.085, 1.942, 19.22], [5.973, 3.057, 17.317], [4.47, 0.725, 19.262], [8.03, 8.528, 21.59], [6.28, 9.641, 21.88], [9.781, 8.199, 23.401], [6.281, 2.953, 23.404], [7.91, 1.01, 19.31], [4.528, 5.802, 21.39], [4.515, 9.776, 17.818], [2.769, 1.983, 19.732], [2.761, 4.598, 19.78], [6.371, 4.71, 19.611], [4.53, 3.276, 21.59], [4.53, 7.053, 22.978], [6.276, 7.834, 15.719], [9.804, 9.235, 16.094], [8.03, 1.806, 22.978], [7.636, 6.229, 16.132], [9.873, 3.337, 17.886], [4.53, 8.526, 21.591], [8.842, 6.486, 14.668], [6.203, 8.619, 18.084], [4.611, 5.901, 19.238], [9.782, 9.641, 21.878], [1.034, 8.527, 21.591], [2.78, 4.39, 21.877], [8.03, 3.277, 21.588], [6.269, -0.57, 19.722], [1.09, 9.827, 17.924], [1.203, 2.147, 17.769], [6.452, 4.727, 16.295], [2.755, 8.341, 15.969], [9.78, 0.509, 23.35], [1.029, 5.802, 21.393], [9.795, 1.915, 19.378], [9.786, 4.584, 19.707], [9.096, 10.199, 12.696], [2.33, 1.33, 11.818], [4.317, 4.424, 17.85], [4.098, 1.998, 17.614], [7.905, 10.16, 14.323], [4.55, 7.89, 13.529], [6.668, 1.586, 15.958], [7.933, -0.374, 17.771], [2.737, 3.284, 18.302], [6.244, 9.103, 14.008], [0.847, 8.021, 15.572], [4.575, 7.237, 17.621], [7.757, 2.41, 11.907], [4.262, 7.105, 15.479], [4.28, 8.095, 11.643], [5.096, 0.099, 14.467], [7.766, 0.467, 11.16], [0.915, 6.486, 14.387], [4.773, 2.859, 15.078], [6.264, 7.207, 19.495], [8.524, 0.478, 15.97]]}, "run_times": ["melt and quench of 2 cells with the learned potential PET-MAD, 64 runs (166 atoms): 2,144 to 5,477 s each on 4 vCPUs (AMD EPYC, Intel Xeon).", "r²SCAN relaxation, 127 runs (166 atoms): 121 to 1,001 s each on 16 vCPUs (AMD EPYC, Intel Xeon).", "HSE06 single point, 4 runs (166 atoms): 422 to 528 s each on 16 vCPUs (AMD EPYC)."]}